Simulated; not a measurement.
{"formula": "K4Ce3S8", "space_group": "R-3m", "property": "refractive index and optical absorption", "method": {"name": "r²SCAN+rVV10 by independent particles, moved to HSE06's gap, without excitons, local fields, phonons or spin–orbit coupling", "program": "dft", "known_error": "In our tests on 54 crystals with direct gaps over 1.2 eV, it missed the refractive index measured below the gap by 3% on average, while Abbe numbers were about a quarter too high, and absorption near the edge was often only half the measured."}, "notes": ["r²SCAN+rVV10 misplaces the f levels of Ce, so the transitions from or to them are unreliable.", "The onsets share the error of HSE06's gap. In our three tests on gaps that end in an empty f level, HSE06 without spin–orbit coupling lay 0 to 1.1 eV above the measured optical gap.", "Coordinates of k are in the reciprocal axes of the conventional cell.", "The remaining notes are on the crystal's structure and ground state.", "r²SCAN leaves the 4f electron of trivalent Ce at the Fermi level, which can make an insulator a metal. A partly filled 4f shell has several states in r²SCAN, and a calculation can end in one that is up to 0.1 eV per atom above the lowest.", "The gap in r²SCAN+rVV10 is typically 20 to 30% too narrow, by our tests."], "caution": "Some of these results are doubtful; see the notes after them.", "values": {"refractive_index_at_long_wavelengths": 2.22, "electronic_permittivity": 4.92, "refractive_index_at_589_nm": 2.53, "refractive_index_at_589_nm_by_polarisation": {"across c": 2.66, "along c": 2.23}, "birefringence_at_long_wavelengths": 0.227, "birefringence_at_589_nm": 0.434, "abbe_number": null, "onset_of_direct_absorption_at_1_per_μm_eV": 2.25, "onset_above_band_gap_eV": 0.14, "onset_of_direct_absorption_at_10_per_μm_eV": 2.68, "direct_absorption_at_589_nm_per_μm": 0, "efficiency_of_an_ideal_solar_cell_0.5_μm_thick_by_direct_absorption_percent": 16.2}, "structure": {"cell": {"a": 8.317, "c": 23.105}, "sites": [["K", "3a", 0, 0, 0], ["K", "3b", 0, 0, 0.5], ["K", "6c", 0, 0, 0.3574], ["Ce", "9d", 0.5, 0, 0.5], ["S", "6c", 0, 0, 0.2269], ["S", "18h", 0.1499, 0.8501, 0.1025]], "relaxed_in": "r²SCAN+rVV10", "starting_structure": "a calculated one from the Alexandria database"}, "ground_state": {"method": "r²SCAN+rVV10", "program": "dft", "energy_above_hull_meV_per_atom": 103, "magnetic_order": "none"}, "notes_on_the_results": {"notes": ["Every transition is moved up by 0.95 eV, which makes the least direct gap 2.19 eV, as in HSE06. The band gap in HSE06 is 2.11 eV, and without phonons nothing is absorbed between the two.", "The transition across r²SCAN+rVV10's least direct gap, at a point near k = (0.35, 0.35, 0), is forbidden or nearly so: its Kane energy 2|p|²/m is under 0.01 eV. No transition at that point up to 3.0 eV higher has a mean Kane energy of 1 eV.", "Some polarisation reaches 1 per μm at 2.24 eV, and at 2.41 eV all of them do, a spread of 0.17 eV. By axis, it is first reached at 2.24 eV across c and 2.41 eV along c.", "Up to 9 eV, the mean ε₂, smoothed by 0.1 eV, has peaks of 4.4 at 2.9 eV, 3.4 at 4.7 eV, 4.2 at 5.9 eV and 4.1 at 8.1 eV.", "The mean index rises by 0.3396 from 656 to 486 nm, for an Abbe number of 4.5, which doesn't count, since the crystal absorbs at or near those wavelengths.", "Sunlight (AM1.5G) offers 12.3 mA/cm² above the band gap of 2.11 eV, of which a film 500 nm thick on a mirror, with no reflection at its front, absorbs 9.8 by direct transitions. With only the radiative loss of a perfect absorber with that gap, a film's efficiency would be 16.2%.", "Spin–orbit coupling, which is left out, narrows the least direct gap by 0.10 eV, and may move the onsets by as much. The absorption at 589 nm could then be much stronger.", "The remaining notes are on the crystal's structure and ground state.", "Its Ce comes out tetravalent, with no moment, which is doubtful in a compound without N, O, F or Cl: in our tests Ce was trivalent in all 30 such compounds that had a gap and a measured structure, though most of their formulas ask for that. So the real crystal, if it exists, may have moments on Ce, and then a narrower gap or none, whatever the method's usual error."]}, "run_times": {"this_property": ["HSE06 single point with band energies (15 atoms, 50 k-points, bands at 3 k-points): 2.8 min on 16 vCPUs (Intel Xeon).", "r²SCAN+rVV10 single point with independent-particle optics (15 atoms, 50 k-points, 177 bands, k·p interpolation between the k-points): 55 s on 4 vCPUs (Intel Xeon).", "r²SCAN+rVV10 single point with independent-particle optics (15 atoms, 50 k-points, 1 k-point for the optics, 61 empty bands): 53 s on 4 vCPUs (Intel Xeon).", "Together these used 51 vCPU-minutes."]}}